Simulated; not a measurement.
{"material": "amorphous La₃₁Al₃₀Zr₃₀Nb₉ oxide", "family": "amorphous high-κ oxides", "design": {"base": "Al", "second": "La", "second_percent": 31, "third": "Zr", "third_percent": 30, "fourth": "Nb", "fourth_percent": 9, "nitrogen": 0}, "nominal_atomic_percent": {"Al": 10.95, "La": 11.31, "Nb": 3.28, "O": 63.5, "Zr": 10.95}, "method": "One cell of this glass, which learned potentials quenched from the melt and DFT then relaxed. One cell's values scatter about the glass's. Springs kept the hot anions from pairing. So fast a quench leaves more disorder than a real glass has, and the composition may really crystallise or unmix. VASP then calculated the cells in r²SCAN+rVV10 at one k-point, without spin. A cell counts as relaxed if no force is over 0.15 eV/Å. A learned potential proposes how the ions follow a strain or a field, and directions in which it slides are pinned. That can leave one cell's modulus a fifth too high. The moduli are Voigt's averages, an upper bound. Neighbours are counted within 1.32 times the cation's usual distance to its three nearest anions, and their means are over the cations. The mean bond length averages each kind of bond's median. The formation energy is from the elements' crystals and molecules, whose runs had their own cutoff and k-meshes, with no correction. The electrons' responses are plain r²SCAN's. The spectrum is of independent electrons on a finer mesh, with the empty bands raised by HSE06's shift. Tauc's line is fitted where α is 30,000 to 200,000 per cm, and no gap is given where it ends well below the cells' lowest transitions. The index is at 633 nm, from ε∞ in a finite field, with that spectrum's dispersion.", "check_against_measurements": {"summary": "Against measurements on dense films and bulk glasses of oxides and oxynitrides, this method's mean error, and its root-mean-square error in a change, were: density 1% low and 5% (45 cases); Young's modulus 18% low and 21% (29 cases); index 1% high and 3% (34 cases); dielectric constant κ 3% low and 37% (76 cases); Tauc gap 13% low and 23% (31 cases, and 1 with no value). Over amorphous materials of all sorts, they were 1% high and 2% for 50 bond lengths, and 1% high and 13% for 53 coordination numbers. No formation energy or thermal conductivity was compared.", "properties": {"density": {"bar": "met", "least_change_taken_as_resolved": "12%"}, "Young's modulus": {"bar": "missed, with an error in a change of 21% (23% among films), against a bar of 11% and 64% for predicting no change", "least_change_taken_as_resolved": "26%"}, "refractive index": {"bar": "missed, with an error in a change of 4.1% among films, against a bar of 3.5% and 19% for predicting no change", "least_change_taken_as_resolved": "7%"}, "dielectric constant κ": {"bar": "missed, with an error in a change of 37% (45% among films), against a bar of 15% and 90% for predicting no change", "least_change_taken_as_resolved": "57%"}, "Tauc gap": {"bar": "missed, with an error in a change of 23%, against a bar of 9% and 39% for predicting no change", "least_change_taken_as_resolved": "26%"}, "mean bond length": {"bar": "missed, with an error in a change of 2.7% among films, against a bar of 2% and 22% for predicting no change", "least_change_taken_as_resolved": "4%"}, "mean coordination number": {"bar": "missed, with an error in a change of 13% (15% among films), against a bar of 10% and 69% for predicting no change", "least_change_taken_as_resolved": "17%"}}}, "known_limit": "In the comparison with measurements, five of nine films with much La or Zr had a calculated κ of 1.6 to 1.8 times the measured one, though two of LaLuO₃ had a third too little. So a rise in κ that comes from adding either may not be real.", "atoms_in_the_cell": {"Al": 11, "La": 12, "Nb": 3, "O": 64, "Zr": 11}, "density_g_per_cm3": 5.144, "youngs_modulus_gpa": 95.611, "mean_coordination": 5.838, "mean_bond_length_angstrom": 2.198, "formation_energy_ev_per_atom": -3.496, "static_dielectric_constant": 18.459, "refractive_index": 2.011, "tauc_gap_ev": 4.883, "bulk_modulus_gpa": 88.186, "shear_modulus_gpa": 36.236, "electronic_dielectric_constant": 3.921, "hse06_gap_between_levels_at_gamma_ev": 4.332, "failures": [], "structure_from_the_learned_potential": {"cubic_cell_side_angstrom": 11.197, "positions_angstrom": {"Al": [[7.552, 9.875, 1.64], [9.491, 1.751, 10.133], [3.671, 1.923, 4.666], [3.191, 11.145, 7.378], [0.451, 1.255, 5.178], [4.937, 9.023, 0.796], [9.483, 5.988, 9.064], [8.43, 5.362, 2.077], [3.363, 5.21, 6.634], [8.841, 6.028, 5.665], [9.6, 7.404, 0.964]], "La": [[6.459, 0.044, 4.504], [9.248, 1.758, 2.363], [2.102, 0.257, 2.425], [9.166, 2.787, 6.819], [4.237, 8.44, 8.627], [6.288, 5.505, 7.501], [1.298, 3.08, 8.333], [10.673, 10.609, 7.675], [10.681, 9.079, 4.052], [5.517, 1.958, 7.956], [3.138, 8.283, 4.996], [0.325, 4.273, 3.91]], "Nb": [[7.526, 9.05, 6.698], [1.975, 7.521, 1.598], [5.325, 1.239, 1.423]], "O": [[2.697, 5.108, 4.99], [11.169, 3.132, 1.835], [4.54, 3.978, 7.097], [11.169, 2.297, 10.128], [8.835, 3.176, 11.005], [7.848, 4.586, 5.801], [10.616, 4.739, 9.278], [9.757, 7.316, 10.252], [1.322, 11.138, 0.306], [6.626, 1.975, 2.771], [3.457, 1.718, 0.798], [9.126, 1.161, 8.543], [4.487, 7.183, 3.478], [1.824, 0.363, 8.416], [10.891, 9.82, 9.869], [3.47, 2.209, 9.426], [1.988, 6.07, 2.695], [6.524, 7.895, 8.019], [3.252, 9.522, 6.841], [6.145, 8.89, 2.105], [3.913, 1.1, 6.221], [4.672, 3.327, 4.294], [7.093, 5.192, 1.0], [4.173, 10.629, 0.75], [5.109, 4.733, 9.919], [3.673, 7.815, 0.932], [4.337, 0.797, 3.343], [8.585, 8.97, 0.517], [7.042, 2.065, 5.63], [9.32, 0.57, 0.25], [8.539, 4.005, 3.173], [5.894, 8.66, 10.545], [10.266, 6.19, 4.715], [7.74, 6.012, 9.508], [1.027, 7.668, 5.347], [8.543, 9.286, 8.415], [5.805, 2.518, 0.089], [1.949, 5.37, 7.643], [1.259, 6.749, 0.016], [1.917, 1.987, 4.383], [4.253, 6.733, 6.787], [8.381, 7.125, 2.506], [0.062, 1.574, 6.862], [9.463, 6.302, 7.323], [6.701, 10.676, 6.828], [3.921, 4.339, 1.662], [9.145, 9.576, 5.882], [11.135, 4.232, 6.291], [0.432, 7.843, 7.959], [0.628, 10.709, 5.181], [7.211, 3.468, 8.484], [8.27, 10.513, 3.086], [7.618, 7.262, 5.499], [2.463, 9.173, 9.912], [1.84, 4.121, 10.641], [6.633, 0.024, 0.953], [9.948, 5.619, 1.15], [10.292, 2.127, 4.453], [10.963, 11.071, 2.492], [1.969, 9.036, 2.853], [6.143, 5.43, 3.806], [6.031, 9.005, 4.984], [4.375, 10.982, 8.77], [11.025, 8.386, 1.442]], "Zr": [[3.744, 3.661, 10.977], [0.733, 8.133, 9.819], [6.794, 3.537, 4.233], [11.106, 4.068, 0.046], [6.493, 7.495, 3.673], [10.66, 10.377, 0.605], [0.378, 6.268, 6.629], [2.928, 0.28, 10.235], [4.03, 5.173, 3.401], [7.014, 4.16, 10.567], [7.705, 8.169, 9.803]]}}, "structure_relaxed_by_dft": {"cubic_cell_side_angstrom": 11.129, "positions_angstrom": {"Al": [[7.496, 9.834, 1.6], [9.43, 1.742, 10.075], [3.659, 1.915, 4.659], [3.181, 11.054, 7.369], [0.47, 1.238, 5.142], [4.88, 8.948, 0.794], [9.422, 5.947, 8.994], [8.387, 5.35, 2.091], [3.329, 5.159, 6.568], [8.776, 6.029, 5.63], [9.541, 7.359, 0.959]], "La": [[6.454, 0.055, 4.46], [9.193, 1.745, 2.338], [2.072, 0.283, 2.413], [9.142, 2.778, 6.781], [4.166, 8.29, 8.601], [6.218, 5.439, 7.476], [1.341, 3.046, 8.291], [10.618, 10.53, 7.626], [10.597, 9.007, 4.013], [5.565, 1.841, 7.921], [3.142, 8.369, 4.929], [0.299, 4.268, 3.858]], "Nb": [[7.431, 9.025, 6.667], [1.966, 7.44, 1.563], [5.282, 1.236, 1.411]], "O": [[2.624, 4.994, 4.949], [0.022, 3.085, 1.811], [4.48, 3.912, 7.058], [11.112, 2.278, 10.068], [8.802, 3.16, 10.985], [7.799, 4.58, 5.782], [10.542, 4.688, 9.192], [9.701, 7.262, 10.189], [1.298, 11.099, 0.295], [6.599, 1.983, 2.744], [3.43, 1.713, 0.789], [9.058, 1.143, 8.488], [4.431, 7.146, 3.448], [1.815, 0.346, 8.395], [10.819, 9.749, 9.8], [3.485, 2.19, 9.358], [1.963, 5.978, 2.655], [6.461, 7.845, 7.977], [3.18, 9.42, 6.882], [6.092, 8.862, 2.095], [3.885, 1.059, 6.195], [4.661, 3.305, 4.279], [7.046, 5.195, 1.021], [4.125, 10.558, 0.784], [5.099, 4.785, 9.846], [3.671, 7.685, 0.891], [4.322, 0.781, 3.345], [8.536, 8.917, 0.505], [7.021, 2.046, 5.61], [9.233, 0.55, 0.239], [8.533, 3.998, 3.18], [5.838, 8.616, 10.477], [10.187, 6.227, 4.663], [7.695, 5.973, 9.456], [1.065, 7.631, 5.284], [8.473, 9.251, 8.357], [5.772, 2.518, 0.063], [1.94, 5.372, 7.607], [1.222, 6.627, 0.008], [1.911, 1.992, 4.353], [4.225, 6.677, 6.69], [8.342, 7.118, 2.5], [0.108, 1.561, 6.824], [9.403, 6.308, 7.272], [6.588, 10.648, 6.824], [3.949, 4.274, 1.652], [9.037, 9.574, 5.816], [11.038, 4.232, 6.229], [0.404, 7.839, 7.891], [0.69, 10.626, 5.134], [7.197, 3.425, 8.465], [8.225, 10.444, 3.051], [7.544, 7.252, 5.471], [2.43, 9.079, 9.933], [1.854, 4.099, 10.538], [6.593, 0.043, 0.902], [9.903, 5.588, 1.169], [10.216, 2.081, 4.439], [10.875, 11.0, 2.482], [1.977, 8.99, 2.786], [6.115, 5.412, 3.782], [5.921, 8.978, 4.971], [4.367, 10.871, 8.748], [10.983, 8.322, 1.403]], "Zr": [[3.754, 3.659, 10.879], [0.707, 8.051, 9.766], [6.766, 3.531, 4.219], [11.065, 4.065, 0.044], [6.433, 7.469, 3.652], [10.593, 10.31, 0.594], [0.387, 6.259, 6.565], [2.922, 0.275, 10.202], [3.983, 5.137, 3.382], [6.988, 4.145, 10.52], [7.645, 8.124, 9.747]]}}, "run_times": ["melt and quench on the learned potential PET-MAD-S 1.6 (with VASP's single points, to correct its pressure), 6 runs (101 to 102 atoms): 6,535 to 9,087 s each on 4 vCPUs (AMD EPYC).", "r²SCAN+rVV10 relaxation in VASP, 6 runs (101 to 102 atoms): 554 to 1,739 s each on 16 vCPUs (AMD EPYC, Intel Xeon).", "r²SCAN response to a field in VASP, 4 runs (101 to 102 atoms): 1,739 to 3,474 s each on 16 vCPUs (AMD EPYC, Intel Xeon).", "r²SCAN+rVV10 force constants in VASP, 4 runs (101 to 102 atoms): 651 to 920 s each on 16 vCPUs (AMD EPYC, Intel Xeon).", "r²SCAN+rVV10 elastic constants in VASP, 6 runs (101 to 102 atoms): 1,141 to 1,805 s each on 16 vCPUs (AMD EPYC, Intel Xeon).", "HSE06 levels in VASP, 4 runs (101 to 102 atoms): 187 to 568 s each on 16 vCPUs (AMD EPYC, Intel Xeon).", "r²SCAN optical spectrum in VASP, 4 runs (101 to 102 atoms): 1,106 to 2,032 s each on 16 vCPUs (AMD EPYC)."]}